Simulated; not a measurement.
{"step": "CCHC(CC)CC* → CCHCCC* + C2*", "face": "RuAl(110)", "about": "Part of a network of reactions for the thermal atomic layer deposition of RuAl on itself. The slab was cut from the crystal at rev-vdW-DF2's lattice (a = 2.993 Å), and is 6.3 Å thick, with its lowest 50% of atoms held and Al and Ru outermost. In rev-vdW-DF2 its surface energy is 42% above that of the lowest face that was tried, (100), at chemical potentials midway between those of the film's equilibria with its two neighbouring solids. In rev-vdW-DF2's tests of this slab with Cl, CO and an adatom, a finer k-mesh than the energies' moved an energy of adsorption by up to 0.007 eV (0.4%), a wider cell (where the site was the same) by 0.01 eV (0.6%), and more held layers by 0.05 eV (2.7%), where the percentages are of those energies' mean size. The clean slab has no moment in rev-vdW-DF2, but r²SCAN+rVV10 has a magnetic state that is 1 meV an atom lower, which isn't used.", "method": "Plane-wave PAW DFT in our DFT code. rev-vdW-DF2 made the structures and vibrations, from starts that learned potentials proposed, and r²SCAN+rVV10, optB88-vdW and RPBE are single points on those structures. optB88-vdW is close kin to rev-vdW-DF2, so their agreement shows little, and RPBE has no dispersion, so it binds large fragments too weakly. A star marks what is adsorbed. Each fragment is alone in its cell on a clean face, where a film that grows is crowded and rough. Energies are electronic, with no zero-point energy unless they say so. The slab is Al32Ru32, with its lowest 32 atoms held, in a cell of 1.01 nm² by 22.5 Å, with a dipole correction. Its k-mesh is 2×2 shifted for structures and 3×3 for energies, which are extrapolated from a Gaussian smearing of 0.2 eV. Each energy had a search for lower electronic states. rev-vdW-DF2's also tested for a magnet, and the other methods have spin only where it found one. Wavenumbers are with the slab held still, so by the reduced mass the stretch of a bond to one of its atoms is too low, by up to about half where that atom is much the lighter. Reactants and products are each at their lowest found, and apart, from runs that aren't among those timed here. Atoms count as bonded within 1.22 times the sum of their covalent radii plus 0.1 Å, and hollows of different stacking aren't told apart.", "search": "The learned potential PET-MAD began 18 scans and 40 guesses with the bonds half made, and refined the lowest, which it also tried at 24 other places. Another learned potential climbed from 32 copies of the lowest tops. DFT tried 2 of the lowest paths, and a lower one may exist. Moves between sites and conformers are taken to be faster than the step. One calculator jumped between all these structures, which is the likely cause of any warning on its trajectory's energy.", "known_errors": ["Against 15 barriers of small molecules on Ru, Rh, Ir and NiAl, derived from measurements (three are those of functionals that match molecular beams, one of them RPBE), the mean absolute error was 0.41 eV (46% of the mean size) in rev-vdW-DF2, 0.50 (55%) in r²SCAN+rVV10, 0.35 (39%) in optB88-vdW and 0.16 (18%) in RPBE. On average rev-vdW-DF2 put the 7 from the gas 0.56 eV (77%) too low, the 5 splittings on the surface 0.29 eV (31%) too low and the 3 recombinations 0.28 eV (22%) too high. In rev-vdW-DF2, 29 differences between them of over 0.2 eV (0.87 on average) were 58% off, and 86% had the right sign. So rev-vdW-DF2 missed our pass mark (0.2 eV and 25%, with differences under 50% off and 85% right in sign). RPBE met it. Trends between faces are barely tested. No measured case had a halogen, a precursor or a large ligand, or was on Mo or a silicide.", "A random 162 steps were searched again on PET-MAD alone, about three times as hard and from another seed. In rev-vdW-DF2 its top was over 0.1 eV lower (about 14% of a typical barrier) in 24, and that much higher in 11. Only 10 of the lower ones were converged saddles that lead to the products, and those were at most 0.5 eV lower.", "As a test of the program alone, VASP made r²SCAN+rVV10 single points on the same structures for 1099 steps of smaller fragments without spin. Its barriers differed from our DFT code's by a mean 0.004 eV (0.6% of their mean size), and by at most 0.03."], "outcome": "The top is a saddle that was converged on DFT's forces, with a negative curvature along its mode. DFT relaxations from its two sides gave the structures before and after it. Those could stop at 0.05 eV/Å, so either may be a shelf and no true minimum.", "top_above_the_reactants_eV": {"rev-vdW-DF2": 1.18, "r²SCAN+rVV10": 1.25, "optB88-vdW": 1.15, "RPBE": 1.16, "range": "0.10 eV, 8% of their mean size (0.10 eV without RPBE)"}, "reaction_energy_eV": {"rev-vdW-DF2": 0.3, "r²SCAN+rVV10": 0.26, "optB88-vdW": 0.21, "RPBE": 0.27, "range": "0.09 eV, 35% of their mean size (0.09 eV without RPBE)", "signs": "agree"}, "rates": {"about": "By transition-state theory, at kT/h over the highest in free energy of the top and the two sides, with no tunnelling, diffusion or count of equivalent paths. Where two fragments meet, a constant is per site, and is to be multiplied by both coverages. The adsorbate's atoms vibrate harmonically on a rigid slab, with imaginary modes and those under 50 cm⁻¹ raised to that, which understates the entropy of what is loosely bound.", "°C": [200, 300, 400], "forward": {"rev-vdW-DF2_zero_point_change_to_the_top_eV": -0.07, "rev-vdW-DF2_prefactor_over_the_top_at_300_°C_per_s": "1.5e+13", "log10_rate_constant_per_s": {"rev-vdW-DF2": [1.3, 3.4, 4.9], "r²SCAN+rVV10": [0.5, 2.8, 4.4], "optB88-vdW": [1.6, 3.7, 5.2], "RPBE": [1.5, 3.6, 5.1], "range": [1.1, 0.9, 0.8], "range_without_RPBE": [1.1, 0.9, 0.8]}}, "backward": {"rev-vdW-DF2_zero_point_change_to_the_top_eV": -0.02, "rev-vdW-DF2_prefactor_over_the_top_at_300_°C_per_s": "2.7e+12", "log10_rate_constant_per_s": {"rev-vdW-DF2": [3.3, 4.9, 6.0], "r²SCAN+rVV10": [2.0, 3.9, 5.1], "optB88-vdW": [2.6, 4.3, 5.5], "RPBE": [3.2, 4.8, 5.9], "range": [1.3, 1.0, 0.9], "range_without_RPBE": [1.3, 1.0, 0.9]}}}, "in_rev-vdW-DF2": {"apart": {"CCHC(CC)CC*": "C to 1 Al and 2 Ru (×2); C to 2 Al and 1 Ru; C to 1 Al and 1 Ru (×2); C to 2 Al and 2 Ru; C to 1 Ru", "C2*": "C to 1 Al and 2 Ru (×2)", "CCHCCC*": "C to 1 Al and 2 Ru; C to 1 Al and 1 Ru; C to 2 Al and 1 Ru; C to 1 Ru; C to 2 Ru"}, "along_the_path": {"before": {"eV_against_the_top_on_the_structures_mesh": -1.17, "parting_C3–C4_Å": 1.49, "bonded": "C to 1 Al and 2 Ru (×2); C to 2 Al and 1 Ru; C to 1 Al and 1 Ru (×2); C to 2 Al and 2 Ru; C to 1 Ru"}, "top": {"eV_against_the_top_on_the_structures_mesh": 0.0, "parting_C3–C4_Å": 2.29, "bonded": "C to 1 Al and 2 Ru (×2); C to 2 Al and 1 Ru (×2); C to 1 Al and 1 Ru (×2); C to 1 Ru"}, "after": {"eV_against_the_top_on_the_structures_mesh": -0.75, "parting_C3–C4_Å": 3.42, "bonded": "C to 1 Al and 2 Ru (×2); C to 1 Al and 1 Ru; C to 2 Al and 1 Ru (×3); C to 1 Ru"}}, "at_the_top": {"bonds_to_the_slab_Å": {"C1–Ru(s)": [1.98, 2.09], "C1–Al(s)": [2.13], "C2–Ru(s)": [2.14], "C2–Al(s)": [2.2, 2.49], "C3–Ru(s)": [2.27], "C3–Al(s)": [2.38], "C4–Ru(s)": [2.05], "C4–Al(s)": [2.12], "C5–Ru(s)": [1.93], "C5–Al(s)": [2.11, 2.29], "C6–Ru(s)": [2.19], "C8–Ru(s)": [1.9, 2.07], "C8–Al(s)": [2.5]}, "own_bonds_Å": {"C1–C2": 1.37, "C2–C3": 1.4, "C4–C5": 1.34, "C3–C6": 1.44, "C6–H7": 1.09, "C6–C8": 1.43}, "bader_charge_e": -3.16, "bader_charges_e": {"C1": -0.59, "C2": -0.48, "C3": -0.24, "C4": -0.5, "C5": -0.78, "C6": -0.04, "H7": 0.09, "C8": -0.62}, "work_function_eV": {"clean": 4.91, "with_it": 5.05}, "d_band_centre_of_the_bonded_atoms_when_clean_eV": -0.83, "largest_move_of_a_slab_atom_Å": 0.26, "wavenumbers_cm-1": "345i 200 253 284 314 321 356 392 427 444 465 486 496 517 538 582 789 816 1139 1202 1211 1327 1432 3064", "structure_Å": "C1 0.00 0.00 1.31; C2 -1.28 -0.46 1.48; C3 -2.63 -0.17 1.74; C4 -3.97 -2.01 1.52; C5 -3.14 -3.04 1.31; C6 -3.26 1.04 2.17; H7 -3.99 1.08 2.99; C8 -2.88 2.16 1.37; Al(s) -1.15 0.98 -0.19; Ru(s) 1.41 0.76 0.13; Ru(s) -0.23 -1.63 0.03; Al(s) -2.76 -1.58 -0.17; Ru(s) -3.76 0.83 0.05; Ru(s) -5.40 -1.63 0.10; Al(s) -4.67 -4.15 0.02; Ru(s) -2.08 -4.10 0.10; Al(s) -4.65 3.28 0.00; Ru(s) -2.02 3.30 0.12"}}, "run_times": ["a search for a fragment's poses with the learned potential PET-MAD (72 atoms): 478 s on 16 vCPUs (AMD EPYC).", "a search for a step's saddles with the learned potential PET-MAD (72 atoms): 341 s on 16 vCPUs (AMD EPYC).", "rev-vdW-DF2 search for a saddle and its ends in our DFT code, with the learned potential PET-MAD choosing the steps (72 atoms): 725 s on 16 vCPUs (Intel Xeon).", "rev-vdW-DF2 relaxation of a slab in our DFT code (64 atoms): 22 s on 16 vCPUs (AMD EPYC).", "rev-vdW-DF2 single point on a slab in our DFT code, with a search for lower electronic states, 3 runs (64 to 72 atoms): 40 to 566 s each on 16 vCPUs (AMD EPYC, Intel Xeon).", "r²SCAN+rVV10 single point on a slab in our DFT code, with a search for lower electronic states, 2 runs (64 to 72 atoms): 60 to 101 s each on 16 vCPUs (AMD EPYC).", "optB88-vdW single point on a slab in our DFT code, with a search for lower electronic states, 2 runs (64 to 72 atoms): 61 to 74 s each on 16 vCPUs (Intel Xeon).", "RPBE single point on a slab in our DFT code, with a search for lower electronic states, 2 runs (64 to 72 atoms): 22 to 33 s each on 16 vCPUs (Intel Xeon).", "searches for saddles and their ends with a learned potential, and not DFT (72 atoms): 21 s on one shared H100.", "rev-vdW-DF2 force constants of an adsorbate by finite differences in our DFT code, 2 runs (72 atoms): 231 to 281 s each on 16 vCPUs (AMD EPYC)."]}